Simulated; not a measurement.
{"formula": "ScVO4", "space_group": "Cmcm", "property": "point defect", "of": {"defect": "Cl on O's site", "site": ["O", "8f", 0, 0.2449, 0.0433]}, "method": {"name": "HSE06 supercell at one k-point, with the atoms held where r²SCAN left them after a search in PBEsol, and corrected for its size", "program": "VASP 6.6.1, with our DFT code for the band gap and the permittivities, and pydefect 0.10.1 for the correction"}, "notes": ["Charges from +1 to −1 were calculated, in a supercell of 72 atoms whose images lie 9.5 Å apart. There, at one mean-value k-point, away from Γ, VASP relaxed eleven defect structures with PBEsol, and then, with r²SCAN, the best at each charge that the defect held. A relaxation stops, often at its first step in the second functional, once it is predicted to gain under 4 meV more in the first or 8 meV in the second, and that gain is counted. One that runs out of steps may have up to 50 meV left. The size correction (after Kumagai and Oba) uses a static permittivity of 12.6 to 14.8 by axis. Of two sites it is on the one that is lowest at a charge of +1, by 0.26 eV in PBEsol. Its other charges were started only there, and on another site its levels may differ.", "Each charge's spin was chosen at a k-point that splits degenerate levels, and in PBEsol unless another came close there, so a higher one may be the true one. Only the nearest neighbours are listed, so longer bonds may be left out.", "In such a compound of V, HSE06's gap may be too wide as well as too narrow, and the levels' depths err with it.", "The remaining notes are on the crystal's structure and ground state.", "In our tests on thirteen oxides of pentavalent V, the gap in r²SCAN was from 13% narrower than the measured one to 30% wider, and more often wider."], "caution": "Some of these results are doubtful; see the notes after them.", "values": {"host_band_gap_eV": 4.63, "stable_charges": null, "transition_levels": [{"charges": "+1/0", "above_valence_band_eV": 2.9, "below_conduction_band_eV": 1.73}, {"charges": "0/-1", "above_valence_band_eV": null, "below_conduction_band_eV": null}]}, "structure": {"cell": {"a": 5.682, "b": 8.43, "c": 6.518}, "sites": [["Sc", "4a", 0, 0, 0], ["V", "4c", 0, 0.3599, 0.25], ["O", "8f", 0, 0.2449, 0.0433], ["O", "8g", 0.24, 0.9752, 0.25]], "relaxed_in": "r²SCAN", "starting_structure": "a calculated one from the Open Quantum Materials Database"}, "ground_state": {"method": "r²SCAN", "program": "our DFT code", "energy_above_hull_meV_per_atom": 13, "magnetic_order": "none"}, "notes_on_the_results": {"notes": ["VASP then ran HSE06 on three of the defect's structures and on the perfect cell, with the atoms held. Those are the states that were stable in r²SCAN or might become so, and the hybrid hasn't tested any other charge. The valence-band top is the perfect cell's highest level, moved by r²SCAN's step from its k-point to the true top, and the gap of 4.6 eV is HSE06's by our DFT code.", "The study in r²SCAN has these doubts. At a charge of −1, but for the move of the conduction-band bottom to HSE06's, electrons are bound hardly more deeply than in the perfect crystal, if at all, and may lie on the host. So that charge isn't counted. Whether a charge more negative than 0 is stable isn't known, since that turns on an energy that this method can't give. The hybrid ran only on its structures, so a level beside a charge of −1 isn't settled here either.", "As the Fermi level rises through the gap, the defect's charge seems to go from +1 to 0, then −1. (+1/0) lies 2.90 eV above the valence-band top and 1.73 eV below the conduction-band bottom. (0/−1) isn't settled, and came out 4.29 eV above the valence-band top and 0.34 eV below the conduction-band bottom.", "Counting from the valence-band top, the study from r²SCAN's energies, in the same gap, has (+1/0) at 3.27 eV; (0/−1) at 4.17 eV. Not all of that study's levels are settled.", "At a charge of +1, it has 1 V at 2.13 Å and 1 Sc at 2.64 Å, where O had 1 V at 1.66 Å and 1 Sc at 2.08 Å, and lies 0.5 Å off the site. At a charge of 0, with one unpaired electron and 90% of the atoms' spin on one V, it has 1 V at 2.23 Å and 1 Sc at 2.56 Å, where O had 1 V at 1.66 Å and 1 Sc at 2.08 Å, and lies 0.5 Å off the site. At a charge of −1, with two unpaired electrons and 91% of the atoms' spin on one V, it has 1 V at 2.26 Å and 1 Sc at 2.52 Å, where O had 1 V at 1.66 Å and 1 Sc at 2.08 Å, and lies 0.5 Å off the site.", "At a charge of −1, HSE06 leaves a force of 2.4 eV/Å, net of any in the perfect cell, on an atom, so that state might gain up to some tenths of an eV by relaxing.", "The remaining notes are on the crystal's structure and ground state.", "The crystal lies 13 meV per atom above another structure of this formula, a measured one (COD 4501809) in space group I4_1/amd."], "on_the_method": {"known_error": "Twenty donors' levels were 0.13 eV from measured ones on average, but the eight deeper than 0.1 eV were 0.3 off and the worst 1.2."}}, "run_times": {"this_property": ["Our DFT code, r²SCAN single point (12 atoms, 60 k-points): 7 s on 4 vCPUs (AMD EPYC).", "Our DFT code, HSE06 single point with band energies (12 atoms, 45 k-points, bands at 5 k-points): 53 s on 16 vCPUs (AMD EPYC).", "Our DFT code, r²SCAN single point with band energies (12 atoms, 180 k-points, bands at 4 k-points): 8 s on 4 vCPUs (AMD EPYC).", "Our DFT code, r²SCAN DFPT Γ-point phonons, permittivity and Born charges with their ground state (12 atoms, 60 k-points, further k-points of its own for the field's response): 19 s on 16 vCPUs (AMD EPYC).", "pydefect, finite-size charge corrections, 13 runs: 2 to 4 s each on 4 vCPUs, summing to 44 s.", "Its runs, timed or not, include those on the perfect crystal, and the semilocal search for the defect's structures."]}}